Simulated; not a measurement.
{"material": "amorphous SiO₂/largely crystalline HfO₂ with an oxide layer of 50% Ce and 50% In", "family": "dipole layers between amorphous silica and largely crystalline hafnia", "design": {"dopant": "Ce", "codopant": "In", "share": 50}, "added_cations_1e14_per_cm2": {"Ce": 3.63, "In": 3.63}, "method": "Learned potentials made this structure. NEP89 quenched the two films, and PET-MAD relaxed them, and then, with every mass set to 25 u, melted the middle of the stack at 5000 K, held it at 3200 K for 4.5 ps, cooled it to 1400 K in 9 ps and then to 100 K, and relaxed it. r²SCAN at 500 eV (PAW, Γ point, dipole correction) then relaxed it for up to 12 steps, towards 0.12 eV/Å. Atoms tagged 0 stayed where the potentials put them, and those tagged 2 moved as one body. The undoped stacks' and crystalline oxides' values were calculated beforehand in the DFT code, with the same PAW files. A threshold shift is the vacuum step of a blank, which is the same stack with a layer of HfO₂, less this stack's.", "check_against_measurements": "This method missed its check: for six elements, differences between mean shifts were 0.32 V off, where 0.25 was allowed and predicting no change gives 0.44. That supports a large change's direction, and not its size. The other quantities are unchecked. No measured shift was compared for Ce. No measured shift was compared for In.", "limits": "There is no silicon channel, gate metal or fixed charge, and the layer was put at the interface by hand. The potentials have no explicit long-range electrostatics. PET-MAD's energies favour large dipoles more than r²SCAN's do, so it probably exaggerates differences between layers. The slab's free faces can set its gap. The melt's height is fixed by an assumed volume for each oxide, which the added thickness mostly repeats.", "note": "This is one small glass. Its step scatters from glass to glass by 0.6 to 1.2 V, depending on the layer, so only the mean of many is a prediction. A state's shares are as the DFT code divides it among the atoms, and another division would give other shares.", "zero_of_the_shifts": "The blank only adds HfO₂ to HfO₂, which should shift nothing, yet its vacuum step lies 0.26 ± 0.05 V from that of the stack with no layer, for an unknown cause. So the zero of these shifts is unsure by about that much, and those from the blank were mostly more negative than the measured ones.", "threshold_shift_of_all_cells_V": {"mean": -0.339, "standard_error": 0.061, "cells": 121, "mean_from_the_stack_with_no_layer": -0.083}, "r2SCAN": {"vacuum_step_hafnia_less_silica_eV": -0.727, "slab_gap_eV": 1.226, "highest_filled_state_shares": {"O": 0.95, "Si": 0.0, "Hf": 0.05, "In": 0.0, "Ce": 0.0}, "lowest_empty_state_shares": {"O": 0.04, "Si": 0.0, "Hf": 0.0, "In": 0.0, "Ce": 0.96}, "threshold_shift_V": -0.375, "largest_force_left_eV_per_angstrom": 0.103, "dopants": {"Ce": {"effective_coordination_number": 5.06, "oxygen_bond_angstrom": 2.223, "share_of_its_oxygens_on_Si": 0.32, "share_of_its_oxygens_on_Hf": 0.47}, "In": {"effective_coordination_number": 4.55, "oxygen_bond_angstrom": 2.102, "share_of_its_oxygens_on_Si": 0.28, "share_of_its_oxygens_on_Hf": 0.56}}, "Si_O_Si_bridges": 43, "oxygens_on_one_Si": 10, "O_O_bonds": 0}, "structure_from_the_learned_potentials": {"cell_angstrom": [10.5, 10.5, 29.0], "elements": "O Si O Si O O Si Si O Si O Si O O O O Si O O O O Si Si O O O Si O O O O O Si O O O O Si O O O O Si O O Si Si Si O O O Si O O Si O O O O O O Si Si O O O O O Si Si Si Si O O O O O Hf O Hf O Hf O O O O Hf O O O Hf O O O Hf Hf O O O O O Hf O O O Hf O O O O O Hf Hf Hf Hf Hf Hf O O Hf O O O O Hf Hf O Hf O O Hf O Hf O O O O Hf Hf Hf O O O O In O Ce O O Ce O O O Ce O Ce In In O O O In O O O O", "tags": "1100011110000011101010000110011010101000100101000000110010011111111111001212111211112212122112111112212212221221121221222122121222221111221212111111111111111111111111", "positions_angstrom": [[0.475, 9.818, 12.441], [7.537, 3.765, 10.457], [5.775, 4.204, 5.386], [0.482, 7.724, 6.03], [7.397, 4.171, 7.396], [2.766, 3.47, 9.735], [5.932, 9.831, 10.941], [2.685, 7.912, 15.048], [7.557, 5.177, 9.71], [7.151, 4.893, 5.95], [1.87, 5.605, 8.265], [2.647, 4.184, 8.276], [4.549, 8.046, 6.288], [10.038, 4.964, 7.261], [6.853, 2.662, 9.483], [1.389, 7.852, 16.085], [6.512, 6.39, 9.555], [0.224, 9.252, 5.485], [7.542, 7.644, 9.503], [6.677, 8.81, 7.4], [6.046, 0.505, 12.055], [1.114, 0.074, 5.938], [10.056, 5.0, 5.63], [2.691, 8.866, 8.191], [0.391, 0.531, 7.306], [0.132, 4.835, 12.076], [2.52, 2.035, 10.479], [0.072, 7.45, 7.605], [1.223, 1.496, 5.157], [10.257, 6.095, 9.799], [9.384, 1.408, 12.399], [8.544, 4.627, 5.126], [3.024, 9.65, 9.608], [0.797, 4.043, 5.15], [3.547, 1.854, 11.695], [3.434, 2.932, 5.441], [7.011, 10.189, 9.776], [5.918, 7.465, 6.919], [4.088, 4.281, 7.54], [10.306, 6.548, 5.148], [7.852, 0.411, 17.991], [8.363, 1.619, 7.491], [0.286, 5.98, 8.286], [1.014, 2.143, 11.182], [2.669, 10.062, 5.991], [7.536, 7.684, 12.626], [9.507, 0.617, 8.114], [7.537, 9.067, 8.746], [5.611, 6.534, 8.211], [2.092, 7.518, 5.978], [8.942, 9.605, 8.218], [4.738, 3.371, 6.344], [9.055, 3.313, 10.679], [9.781, 1.056, 9.645], [7.131, 2.637, 7.881], [1.788, 3.089, 7.403], [8.779, 6.93, 11.869], [5.706, 2.26, 7.114], [6.842, 6.506, 5.982], [6.644, 6.375, 13.201], [4.582, 9.612, 10.085], [9.898, 1.97, 10.948], [5.759, 5.365, 12.232], [5.497, 6.14, 10.815], [4.338, 1.861, 15.034], [0.904, 7.171, 12.019], [6.427, 8.475, 11.693], [2.578, 0.726, 9.502], [1.529, 8.652, 12.228], [10.194, 6.233, 11.425], [1.808, 2.898, 5.766], [3.081, 8.616, 6.626], [2.027, 0.121, 20.259], [2.025, 9.041, 23.87], [0.397, 5.278, 18.183], [5.525, 9.039, 23.866], [7.038, 8.323, 18.457], [0.167, 6.702, 19.713], [1.13, 0.477, 15.33], [3.776, 2.641, 23.432], [9.24, 2.566, 19.75], [3.611, 1.279, 19.612], [6.989, 1.774, 14.366], [2.991, 0.28, 17.86], [3.778, 4.111, 22.042], [7.277, 4.11, 22.051], [7.309, 5.654, 16.102], [2.034, 6.598, 23.815], [1.814, 7.889, 19.457], [0.275, 4.114, 22.054], [7.274, 2.637, 23.437], [9.026, 7.95, 20.13], [5.534, 0.634, 20.053], [9.024, 6.597, 23.822], [3.644, 6.766, 19.736], [0.437, 1.387, 19.622], [5.505, 5.991, 20.194], [8.626, 7.048, 15.675], [2.068, 2.666, 20.064], [2.029, 3.79, 23.862], [7.279, 1.384, 21.851], [5.396, 8.657, 17.162], [3.783, 6.639, 21.856], [0.268, 1.388, 21.856], [3.822, 2.701, 18.174], [5.528, 5.228, 22.339], [0.273, 9.359, 22.057], [7.278, 6.637, 21.86], [0.835, 2.516, 17.892], [3.774, 9.359, 22.05], [9.023, 3.788, 23.87], [10.304, 6.322, 16.358], [2.155, 4.042, 18.544], [3.776, 7.89, 23.443], [1.939, 9.065, 17.812], [0.275, 7.892, 23.45], [9.025, 5.229, 22.346], [4.087, 8.401, 18.635], [5.526, 1.345, 23.802], [7.275, 7.889, 23.446], [3.774, 1.384, 21.851], [9.06, 0.105, 20.225], [7.277, 9.356, 22.052], [5.527, 6.595, 23.816], [8.964, 9.318, 18.608], [0.274, 2.641, 23.44], [9.049, 4.561, 16.371], [5.526, 10.473, 22.333], [0.277, 6.64, 21.865], [9.023, 9.04, 23.874], [2.024, 10.476, 22.339], [5.523, 3.787, 23.863], [7.354, 6.727, 19.729], [3.237, 6.416, 14.735], [2.014, 5.442, 20.22], [8.989, 5.406, 20.177], [2.023, 1.349, 23.807], [9.024, 10.477, 22.34], [7.455, 1.428, 19.658], [2.028, 5.23, 22.34], [3.605, 8.794, 16.046], [9.021, 1.346, 23.813], [0.304, 10.249, 18.252], [3.539, 5.595, 18.153], [7.819, 0.288, 13.264], [5.856, 10.386, 16.374], [5.037, 2.382, 13.196], [8.049, 8.832, 13.624], [2.291, 8.903, 10.821], [2.332, 1.867, 16.229], [2.468, 4.061, 16.333], [10.163, 7.741, 17.921], [4.475, 4.667, 12.894], [6.233, 1.88, 16.498], [5.906, 4.161, 15.686], [1.837, 4.865, 13.438], [4.198, 5.265, 16.202], [8.946, 4.043, 18.389], [1.82, 2.792, 13.893], [6.988, 2.869, 18.334], [6.675, 3.981, 11.843], [0.848, 1.058, 13.38], [5.67, 6.892, 16.295], [0.556, 5.716, 14.646], [2.478, 8.572, 13.562], [7.436, 5.62, 18.078]]}, "structure_after_r2SCAN": {"cell_angstrom": [10.5, 10.5, 29.0], "elements": "O Si O Si O O Si Si O Si O Si O O O O Si O O O O Si Si O O O Si O O O O O Si O O O O Si O O O O Si O O Si Si Si O O O Si O O Si O O O O O O Si Si O O O O O Si Si Si Si O O O O O Hf O Hf O Hf O O O O Hf O O O Hf O O O Hf Hf O O O O O Hf O O O Hf O O O O O Hf Hf Hf Hf Hf Hf O O Hf O O O O Hf Hf O Hf O O Hf O Hf O O O O Hf Hf Hf O O O O In O Ce O O Ce O O O Ce O Ce In In O O O In O O O O", "tags": "1100011110000011101010000110011010101000100101000000110010011111111111001212111211112212122112111112212212221221121221222122121222221111221212111111111111111111111111", "positions_angstrom": [[0.405, 9.878, 12.187], [7.51, 3.78, 10.461], [5.775, 4.204, 5.386], [0.482, 7.724, 6.03], [7.397, 4.171, 7.396], [2.764, 3.474, 9.732], [5.916, 9.866, 10.907], [2.584, 8.089, 14.925], [7.536, 5.184, 9.707], [7.151, 4.893, 5.95], [1.87, 5.605, 8.265], [2.647, 4.184, 8.276], [4.549, 8.046, 6.288], [10.038, 4.964, 7.261], [6.826, 2.681, 9.48], [1.314, 8.047, 15.988], [6.508, 6.404, 9.553], [0.224, 9.252, 5.485], [7.541, 7.65, 9.503], [6.677, 8.81, 7.4], [5.977, 0.564, 11.998], [1.114, 0.074, 5.938], [10.056, 5.0, 5.63], [2.691, 8.866, 8.191], [0.391, 0.531, 7.306], [0.112, 4.862, 12.096], [2.454, 2.053, 10.484], [0.072, 7.45, 7.605], [1.223, 1.496, 5.157], [10.219, 6.051, 9.782], [9.337, 1.406, 12.425], [8.544, 4.627, 5.126], [3.036, 9.682, 9.576], [0.797, 4.043, 5.15], [3.454, 1.889, 11.73], [3.434, 2.932, 5.441], [7.031, 10.199, 9.773], [5.918, 7.465, 6.919], [4.088, 4.281, 7.54], [10.306, 6.548, 5.148], [7.704, 0.797, 17.778], [8.363, 1.619, 7.491], [0.286, 5.98, 8.286], [0.96, 2.179, 11.148], [2.669, 10.062, 5.991], [7.535, 7.746, 12.589], [9.507, 0.617, 8.114], [7.537, 9.067, 8.746], [5.611, 6.534, 8.211], [2.092, 7.518, 5.978], [8.942, 9.605, 8.218], [4.738, 3.371, 6.344], [9.005, 3.305, 10.72], [9.745, 1.067, 9.645], [7.131, 2.637, 7.881], [1.788, 3.089, 7.403], [8.733, 6.916, 11.847], [5.706, 2.26, 7.114], [6.842, 6.506, 5.982], [6.62, 6.44, 13.206], [4.603, 9.659, 10.001], [9.86, 1.958, 10.972], [5.726, 5.435, 12.226], [5.483, 6.196, 10.807], [4.249, 2.085, 14.967], [0.856, 7.225, 11.901], [6.381, 8.512, 11.683], [2.558, 0.748, 9.504], [1.464, 8.697, 12.093], [10.165, 6.239, 11.408], [1.808, 2.898, 5.766], [3.081, 8.616, 6.626], [1.937, 0.521, 20.024], [1.911, 9.455, 23.648], [0.26, 5.611, 17.965], [5.411, 9.453, 23.644], [6.929, 8.676, 18.232], [0.045, 7.092, 19.484], [1.151, 0.391, 15.43], [3.662, 3.055, 23.21], [9.128, 2.952, 19.532], [3.5, 1.698, 19.418], [6.912, 1.986, 14.239], [3.038, 0.639, 17.658], [3.664, 4.525, 21.819], [7.163, 4.524, 21.828], [7.197, 5.878, 15.826], [1.92, 7.012, 23.592], [1.685, 8.245, 19.122], [0.161, 4.528, 21.831], [7.16, 3.051, 23.214], [8.916, 8.354, 19.937], [5.42, 1.06, 19.812], [8.91, 7.011, 23.599], [3.519, 7.13, 19.494], [0.305, 1.732, 19.423], [5.391, 6.368, 19.949], [8.475, 7.286, 15.387], [1.92, 3.071, 19.869], [1.915, 4.204, 23.64], [7.165, 1.799, 21.628], [5.324, 8.891, 16.902], [3.669, 7.053, 21.634], [0.154, 1.802, 21.633], [3.652, 3.113, 17.947], [5.414, 5.642, 22.116], [0.159, 9.773, 21.834], [7.164, 7.051, 21.637], [0.734, 2.823, 17.684], [3.66, 9.773, 21.827], [8.909, 4.202, 23.648], [10.147, 6.644, 16.153], [1.993, 4.41, 18.351], [3.662, 8.304, 23.22], [1.896, 9.474, 17.526], [0.161, 8.307, 23.227], [8.911, 5.643, 22.124], [4.022, 8.74, 18.418], [5.412, 1.759, 23.58], [7.161, 8.303, 23.224], [3.66, 1.798, 21.628], [8.944, 0.501, 19.999], [7.163, 9.771, 21.83], [5.413, 7.009, 23.593], [8.844, 9.666, 18.397], [0.16, 3.055, 23.218], [8.942, 4.825, 16.141], [5.412, 10.887, 22.111], [0.163, 7.054, 21.642], [8.909, 9.454, 23.652], [1.91, 10.89, 22.117], [5.409, 4.201, 23.64], [7.24, 7.088, 19.494], [3.164, 6.619, 14.59], [1.877, 5.835, 19.992], [8.873, 5.796, 19.954], [1.909, 1.763, 23.584], [8.91, 10.891, 22.118], [7.353, 1.816, 19.482], [1.914, 5.644, 22.118], [3.504, 9.047, 15.854], [8.907, 1.76, 23.591], [0.209, 10.568, 18.072], [3.397, 5.918, 17.926], [7.688, 0.38, 13.27], [5.933, 10.51, 15.986], [4.996, 2.484, 13.117], [8.101, 8.945, 13.49], [2.352, 8.886, 10.77], [2.21, 2.122, 16.086], [2.289, 4.378, 15.972], [9.883, 8.031, 17.685], [4.427, 4.747, 12.865], [6.172, 2.06, 16.388], [5.838, 4.316, 15.5], [1.713, 4.88, 13.578], [4.136, 5.431, 16.041], [8.806, 4.419, 18.187], [1.528, 2.731, 13.921], [6.824, 3.219, 18.148], [6.628, 4.043, 11.834], [0.744, 0.886, 13.462], [5.562, 7.106, 16.094], [0.443, 6.117, 14.432], [2.339, 8.77, 13.465], [7.333, 5.966, 17.833]]}, "run_times": ["melt and quench of 2 cells with the learned potential PET-MAD, 64 runs (166 atoms): 2,064 to 6,425 s each on 4 vCPUs (AMD EPYC, Intel Xeon).", "r²SCAN relaxation, 127 runs (166 atoms): 439 to 4,465 s each on 16 vCPUs (AMD EPYC, Intel Xeon).", "HSE06 single point, 4 runs (166 atoms): 802 to 1,595 s each on 16 vCPUs (AMD EPYC, Intel Xeon).", "r²SCAN relaxation, with no result as it passed its time limit: 21,604 s on 16 vCPUs (AMD EPYC)."]}